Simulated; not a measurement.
{"formula": "C13H8ClF2NO", "space_group": "P-1", "property": "band gap", "method": {"name": "HSE06, without phonons or spin–orbit coupling, but for the values that name the coupling", "program": "dft", "known_error": ""}, "notes": ["Coordinates of k are in the reciprocal axes of the conventional cell."], "structure": {"cell": {"a": 5.082, "b": 8.001, "c": 13.388, "alpha": 76.56, "beta": 86.57, "gamma": 86.18}, "sites": [["C", "2i", 0.0087, 0.2528, 0.0059], ["C", "2i", 0.0294, 0.6999, 0.7963], ["C", "2i", 0.0532, 0.7781, 0.2671], ["C", "2i", 0.0901, 0.7085, 0.4523], ["C", "2i", 0.1187, 0.1749, 0.5372], ["C", "2i", 0.1493, 0.765, 0.1614], ["C", "2i", 0.1598, 0.107, 0.7217], ["C", "2i", 0.1763, 0.686, 0.3555], ["C", "2i", 0.1886, 0.2079, 0.1736], ["C", "2i", 0.2084, 0.6542, 0.9615], ["C", "2i", 0.2068, 0.1841, 0.0739], ["C", "2i", 0.2283, 0.6301, 0.8619], ["C", "2i", 0.239, 0.0848, 0.6251], ["H", "2i", 0.1866, 0.6339, 0.5194], ["H", "2i", 0.1866, 0.1552, 0.4626], ["H", "2i", 0.2356, 0.2328, 0.8756], ["H", "2i", 0.2588, 0.0319, 0.7883], ["H", "2i", 0.3379, 0.1541, 0.2281], ["H", "2i", 0.3591, 0.5991, 0.0147], ["H", "2i", 0.3763, 0.1133, 0.048], ["H", "2i", 0.3939, 0.5564, 0.8357], ["O", "2i", 0.3863, 0.7603, 0.1358], ["N", "2i", 0.0448, 0.2359, 0.9035], ["Cl", "2i", 0.4323, 0.5339, 0.3492], ["F", "2i", 0.0511, 0.6798, 0.6985], ["F", "2i", 0.4409, 0.9695, 0.6169]], "relaxed_in": "r²SCAN+rVV10", "starting_structure": "a measured one from the Crystallography Open Database"}, "values": {"band_gap_eV": 3.8, "gap_type": "indirect, but nearly direct", "valence_top_at": "zone-boundary point k = (0, 0.5, 0)", "conduction_bottom_at": "zone-boundary point k = (0.5, 0, 0)", "least_direct_gap_eV": 3.81, "least_direct_gap_at": "zone-boundary point k = (0, 0.5, 0)", "band_gap_with_spin_orbit_eV": 3.8}, "ground_state": {"method": "r²SCAN+rVV10", "program": "dft", "energy_above_hull_meV_per_atom": 300, "band_gap_eV": 3.02, "magnetic_order": "none"}, "notes_on_the_results": {"notes": ["Spin–orbit coupling doesn't change the gap in r²SCAN on this structure, and so is taken not to change HSE06's.", "The remaining notes are on the crystal's structure and ground state.", "Its volume ends 9% smaller and its cell's b ends 8% shorter than in the measured structure from which it began. The calculation leaves out thermal and zero-point expansion."]}, "run_times": {"this_property": ["HSE06 single point with band energies (52 atoms, 12 k-points, bands at 5 k-points): 31 s on 16 vCPUs (Intel Xeon).", "r²SCAN single point, 2 runs (52 atoms): 6 s (24 k-points) and 17 s (96 k-points) on 16 vCPUs.", "r²SCAN single point with band energies, 3 runs (52 atoms, 24 k-points): from 7 s (bands at 15 k-points) to 41 s (bands at 109 k-points) on 16 vCPUs, summing to 84 s.", "r²SCAN+SOC single point with band energies (52 atoms, 24 k-points, with a search for the band edges over many further k-points): 49 s on 16 vCPUs (Intel Xeon).", "Together these used 50 vCPU-minutes.", "Of these, the runs added for a study of the band edges with spin–orbit coupling (methods run: r²SCAN, r²SCAN+SOC) used 42 vCPU-minutes.", "A calculation may also rest on runs that weren't added for it."]}}